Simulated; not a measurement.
{"formula": "RhPSe", "space_group": "P2_13", "property": "Raman spectrum", "method": {"name": "harmonic modes at Γ, from force constants, Born charges and Raman tensors by perturbation theory in r²SCAN, with Placzek's formula for a powder's areas at 532 nm and 300 K, off resonance", "program": "The DFT code, with our own scripts for the modes, their symmetries and their areas", "known_error": "In our tests on 40 insulators, half of 110 measured Raman lines were met within 1.4%, and nine in ten within 7%; the line of largest area was the one that is measured strongest in 8 of 10 crystals (whose spectra we took from memory), and no efficiency was set against a measured one."}, "notes": ["Strongest means of largest area. Widths aren't calculated, and a narrow line may stand taller.", "Only a few kinds of bond are examined in naming a mode's motion, so it may also stretch others.", "The remaining notes are on the crystal's structure and ground state.", "A real form can lie above another if it is made at high pressure or temperature. DFT can also misrank two forms, as r²SCAN puts rutile above anatase, and hcp Co above bcc.", "The gap in r²SCAN is typically 20 to 30% too narrow, by our tests."], "caution": "Some of these results are doubtful; see the notes after them.", "structure": {"cell": {"a": 5.826}, "sites": [["Rh", "4a", 0.0138, 0.0138, 0.0138], ["P", "4a", 0.6135, 0.6135, 0.6135], ["Se", "4a", 0.3847, 0.3847, 0.3847]], "relaxed_in": "r²SCAN", "starting_structure": "a calculated one from the Materials Project"}, "values": {"lines_allowed_by_symmetry": 14, "strongest_line_cm-1": 225, "strongest_line_percent_of_area": 39, "strongest_line_efficiency_1e-9_per_cm_per_sr": 4500, "total_efficiency_1e-9_per_cm_per_sr": 12000, "lines": [{"frequency_cm-1": 146, "symmetry": "A", "area_percent_of_strongest": "<1", "kinetic_energy_and_motion": "Rh 48%, Se 42%"}, {"frequency_cm-1": 148, "symmetry": "T", "area_percent_of_strongest": "<1", "kinetic_energy_and_motion": "Rh 51%, Se 40%"}, {"frequency_cm-1": 159, "symmetry": "E", "area_percent_of_strongest": 15, "kinetic_energy_and_motion": "Rh 51%, Se 45%"}, {"frequency_cm-1": 210, "symmetry": "T", "area_percent_of_strongest": 2, "kinetic_energy_and_motion": "Rh 85%"}, {"frequency_cm-1": 216, "symmetry": "T", "area_percent_of_strongest": 3, "kinetic_energy_and_motion": "Se 88%"}, {"frequency_cm-1": 225, "symmetry": "A", "area_percent_of_strongest": 100, "kinetic_energy_and_motion": "Rh 50%, Se 48%"}, {"frequency_cm-1": 232, "symmetry": "E", "area_percent_of_strongest": 43, "kinetic_energy_and_motion": "Se 55%, Rh 40%"}, {"frequency_cm-1": 243, "symmetry": "T", "area_percent_of_strongest": 2, "kinetic_energy_and_motion": "Rh 49%, Se 49%"}, {"frequency_cm-1": 251, "symmetry": "T", "area_percent_of_strongest": 7, "kinetic_energy_and_motion": "Se 60%, Rh 34%"}, {"frequency_cm-1": 343, "symmetry": "E", "area_percent_of_strongest": 64, "kinetic_energy_and_motion": "P 90%; stretches Rh–P"}, {"frequency_cm-1": 357, "symmetry": "T", "area_percent_of_strongest": "<1", "kinetic_energy_and_motion": "P 91%; stretches Rh–P"}, {"frequency_cm-1": 368, "symmetry": "A", "area_percent_of_strongest": 7, "kinetic_energy_and_motion": "P 88%; stretches P–Se"}, {"frequency_cm-1": 381, "symmetry": "T", "area_percent_of_strongest": 5, "kinetic_energy_and_motion": "P 87%; stretches Rh–P"}, {"frequency_cm-1": 395, "symmetry": "T", "area_percent_of_strongest": 9, "kinetic_energy_and_motion": "P 86%; stretches P–Se"}], "optical_modes_by_where_symmetry_allows_them": {"Raman": "3A + 3E", "Raman and infrared": "8T"}, "mean_electronic_permittivity": 17.36}, "ground_state": {"method": "r²SCAN", "program": "dft", "energy_above_hull_meV_per_atom": 20, "magnetic_order": "none"}, "notes_on_the_results": {"notes": ["In the vibration at 225 cm⁻¹, with the largest move of an atom taken as 0.1 Å, the first-order changes of length include +0.07 Å for P–Se (2.31 Å long), +0.05 Å for Rh–P (2.37 Å long) and −0.07 Å for Rh–Se (2.51 Å long).", "With a least direct gap of only 1.67 eV in r²SCAN, the Raman strengths are rough, and in our test a gap of 1.2 eV gave ZnO the wrong strongest line. They grow fast as a gap narrows, so any error in the gap shows in them, and a laser of 2.33 eV that is near the real gap, or above it, gives other strengths, by resonance.", "Polar modes are given at their transverse frequencies, with only the Raman area that is scattered within about 15 cm⁻¹ of those. Their longitudinal and oblique waves scatter at other frequencies, up to 408 cm⁻¹, and are left out of the lines, the total and the shares.", "A separate calculation of its harmonic spectrum, by frozen waves, found no imaginary mode at its own wavevectors.", "The remaining notes are on the crystal's structure and ground state.", "The crystal lies 20 meV per atom above another structure of this formula, one from Alexandria in space group Pca2_1."]}, "run_times": {"this_property": ["r²SCAN DFPT Γ-point phonons, permittivity and Born charges with their ground state (12 atoms, 5×5×5 k-mesh, further k-points of its own for the field's response): 39 s on 16 vCPUs (AMD EPYC).", "r²SCAN DFPT Raman tensors and χ⁽²⁾ with their ground state (12 atoms, 4×4×4 k-mesh, 7×7×7 k-mesh for the density and further k-points of its own for the field's response): 2.9 min on 16 vCPUs (AMD EPYC).", "Together these used 57 vCPU-minutes."]}}